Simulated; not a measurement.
{"formula": "Li3AlAs2", "space_group": "Ibam", "property": "refractive index and optical absorption", "method": {"name": "r²SCAN by independent particles, moved to HSE06's gap, without excitons, local fields, phonons or spin–orbit coupling", "program": "dft", "known_error": "In our tests on 54 crystals with direct gaps over 1.2 eV, it missed the refractive index measured below the gap by 3% on average, while Abbe numbers were about a quarter too high, and absorption near the edge was often only half the measured."}, "notes": ["The onsets share the error of HSE06's gap. In our tests on 150 semiconductors to which it gave 1 to 4 eV, HSE06 missed the measured gap by 0.3 eV on average, and was up to about 1 eV too narrow in ionic ones.", "Coordinates of k are in the reciprocal axes of the conventional cell.", "The remaining notes are on the crystal's structure and ground state.", "The gap in r²SCAN is typically 20 to 30% too narrow, by our tests."], "caution": "Some of these results are doubtful; see the notes after them.", "structure": {"cell": {"a": 5.624, "b": 12.885, "c": 5.904}, "sites": [["Li", "4a", 0, 0, 0.25], ["Li", "8j", 0.2454, 0.1813, 0], ["Al", "4b", 0.5, 0, 0.25], ["As", "8j", 0.2326, 0.3831, 0]], "relaxed_in": "r²SCAN", "starting_structure": "a calculated one, made by putting other elements into a structure from the Materials Project or the Crystallography Open Database and relaxing it with the learned potential PET-OMat"}, "values": {"refractive_index_at_long_wavelengths": 2.84, "electronic_permittivity": 8.06, "refractive_index_at_589_nm": 3.19, "refractive_index_at_589_nm_by_polarisation": {"along a": 3.12, "along b": 3.12, "along c": 3.33}, "birefringence_at_long_wavelengths": 0.163, "birefringence_at_589_nm": 0.215, "abbe_number": null, "onset_of_direct_absorption_at_1_per_μm_eV": 2.46, "onset_above_band_gap_eV": 0.76, "onset_of_direct_absorption_at_10_per_μm_eV": 2.97, "direct_absorption_at_589_nm_per_μm": 0.057, "efficiency_of_an_ideal_solar_cell_0.5_μm_thick_by_direct_absorption_percent": 9.7}, "ground_state": {"method": "r²SCAN", "program": "dft", "energy_above_hull_meV_per_atom": 0, "magnetic_order": "none"}, "notes_on_the_results": {"notes": ["Every transition is moved up by 0.15 eV, which makes the least direct gap 2.00 eV, as in HSE06. The band gap in HSE06 is 1.71 eV, and without phonons nothing is absorbed between the two.", "The transition across r²SCAN's least direct gap, at a point near k = (0, 0.22, 0), is weak: its Kane energy 2|p|²/m is 0.09 eV, as a mean over polarisations (0.00 along a, 0.00 along b and 0.28 along c). The first transition at that point whose mean Kane energy is 1 eV or more lies 1.16 eV higher.", "Direct absorption that is under 1 per μm, but can still matter in a thick piece, begins at the least direct gap of 2.00 eV.", "Some polarisation reaches 1 per μm at 2.40 eV, and at 2.54 eV all of them do, a spread of 0.14 eV. By axis, it is first reached at 2.50 eV along a, 2.40 eV along b and 2.54 eV along c.", "Up to 9 eV, the mean ε₂, smoothed by 0.1 eV, has a peak of 16 at 4.3 eV.", "Light of 589 nm lies above the direct gap, so the index there is the real part of a complex one, which we haven't tested and which can change fast with the wavelength. The mean index rises by 0.4028 from 656 to 486 nm, for an Abbe number of 5.5, which doesn't count, since the crystal absorbs at or near those wavelengths.", "Sunlight (AM1.5G) offers 22.3 mA/cm² above the band gap of 1.71 eV, of which a film 500 nm thick on a mirror, with no reflection at its front, absorbs 7.6 by direct transitions. With only the radiative loss of a perfect absorber with that gap, a film's efficiency would be 9.7%."]}, "run_times": {"this_property": ["HSE06 single point with band energies (12 atoms, 48 k-points, bands at 3 k-points): 18 s on 16 vCPUs (AMD EPYC).", "r²SCAN single point with independent-particle optics (12 atoms, 75 k-points, 85 bands, k·p interpolation between the k-points): 32 s on 4 vCPUs (AMD EPYC).", "r²SCAN single point with independent-particle optics (12 atoms, 75 k-points, 1 k-point for the optics, 19 empty bands): 8 s on 4 vCPUs (AMD EPYC).", "Together these used 7.5 vCPU-minutes."]}}